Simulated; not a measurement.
{"formula": "RbY3F10", "space_group": "P6_3mc", "property": "Bader charges", "method": {"name": "r²SCAN, with Bader's analysis of the density", "program": "our DFT code", "known_error": "In our tests on over 100 crystals, our DFT code's and VASP's mean charges of an element differed by 0.01 e in the median, and by about 0.3 e at most, in perchlorates, where our DFT code's match a calculation with all the electrons."}, "notes": ["A Bader charge is not an oxidation state: in a salt it's usually smaller, and in an alloy it also counts how the atoms share the space.", "Our own script averages the atoms' charges, and gives any maximum of the density on a bond between two like atoms of a non-metal or metalloid to those atoms.", "The remaining notes are on the crystal's structure and ground state.", "The gap of a halide in r²SCAN is typically 25 to 35% too narrow, by our tests."], "structure": {"cell": {"a": 8.194, "c": 13.383}, "sites": [["Rb", "2a", 0, 0, 0], ["Rb", "2b", "1/3", "2/3", 0.2423], ["Y", "6c", 0.1742, 0.8258, 0.7486], ["Y", "6c", 0.4941, 0.5059, 0.9882], ["F", "2b", "1/3", "2/3", 0.0327], ["F", "2b", "1/3", "2/3", 0.6997], ["F", "6c", 0.1103, 0.8897, 0.2808], ["F", "6c", 0.184, 0.816, 0.9243], ["F", "6c", 0.2222, 0.7778, 0.451], ["F", "6c", 0.4801, 0.5199, 0.8135], ["F", "12d", 0.0036, 0.3384, 0.6185]], "relaxed_in": "r²SCAN", "starting_structure": "a measured one from the Crystallography Open Database"}, "values": {"mean_charges_e": {"Rb": 0.92, "Y": 2.41, "F": -0.82}, "mean_basin_volumes_Å3": {"Rb": 23.9, "Y": 11.7, "F": 13.6}}, "ground_state": {"method": "r²SCAN", "program": "our DFT code", "energy_above_hull_meV_per_atom": 0, "magnetic_order": "none"}, "run_times": {"this_property": ["Our DFT code, r²SCAN single point with Bader charges (56 atoms, 75 k-points): 57 s on 16 vCPUs (Intel Xeon)."]}}